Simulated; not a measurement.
{"material": "amorphous Zr₀.₆Ti₀.₄O₂ on monolayer MoS₂", "family": "amorphous insulators on monolayer channels", "design": {"channel": "MoS2", "host": "Zr", "guest": "Ti", "share": 0.4, "nitrogen": 0}, "what": "one cell of amorphous Zr₀.₆Ti₀.₄O₂", "formula": "Ti14Zr21O70", "method": "Quenched from the melt with the learned potential PET-MAD, which also gave the vibrations, and relaxed with its cell in r²SCAN (our DFT code). The gap with vibrations is from one snapshot, so its difference from the gap at rest is noisy. A gap is at Γ. It passes over one filled level for every 20 anions, and up to as many empty ones that are spread over fewer than ten atoms. The optical permittivity is from r²SCAN in VASP.", "check_against_measurements": {"summary": "This method failed its check, against 20 barriers for holes by photoemission on MoS₂ and WS₂ of one or more layers. A change of insulator was 1.31 eV off (root mean square), where 0.5 was allowed and predicting no change gives 1.28. The values were 1.0 eV off, and the worst, one each of TiO₂ and ZnO, 2.5 eV. Three changes of channel on silica were 0.95 eV off, against 0.57. Six conduction edges by internal photoemission were from 0.4 eV too low to 1.4 eV too high. These figures are from before hydrogen was tethered to the anions in the melt. The channel's gap, which the barrier for electrons subtracts, is unchecked, as are the density, the permittivity and the bonds.", "properties": {}}, "caveats": ["By our own rule, a cell is partly crystallised if its cations' strongest Bragg peak is over half a perfect crystal's. Glassy ones have 0.15 to 0.4 of it, and some lie between.", "The hybrid's gaps of these glasses can miss those of real films by about 2 eV either way. Silica's is 9.9 eV against a measured 8.9 (Afanas'ev and Stesmans, 2000)."], "quench_ps": 14.4, "partly_crystallised": false, "density_g_cm3": 4.464, "optical_permittivity_zz": 4.431, "gap_ev": {"r2scan": 3.724, "hse06": 4.951, "dielectric_dependent_pbe0": 5.485, "dielectric_dependent_pbe0_with_vibrations": 5.151}, "cations": {"Ti": {"anions_around": 5.571, "median_bond_angstrom": 1.937}, "Zr": {"anions_around": 6.381, "median_bond_angstrom": 2.125}}, "largest_force_left_ev_angstrom": 0.028, "structure_from_learned_potential": {"lattice_angstrom": [[11.132, 0.0, 0.0], [0.0, 11.132, 0.0], [0.0, 0.0, 11.132]], "sites_fractional": [["Zr", 0.0548, 0.5137, 0.5893], ["O", 0.958, 0.8151, 0.913], ["Zr", 0.3645, 0.6116, 0.5236], ["Zr", 0.5619, 0.774, 0.0047], ["Ti", 0.8849, 0.4458, 0.8368], ["O", 0.8789, 0.4633, 0.1889], ["O", 0.2411, 0.9258, 0.2975], ["Zr", 0.3969, 0.5627, 0.2103], ["Zr", 0.2108, 0.8279, 0.6592], ["O", 0.2001, 0.0731, 0.542], ["Zr", 0.0724, 0.6522, 0.8586], ["O", 0.0938, 0.2104, 0.8456], ["O", 0.8768, 0.3168, 0.3781], ["O", 0.9362, 0.1296, 0.6435], ["O", 0.8234, 0.9016, 0.7182], ["O", 0.081, 0.3261, 0.2375], ["O", 0.0521, 0.6388, 0.2672], ["Ti", 0.6603, 0.2457, 0.8173], ["O", 0.8955, 0.6149, 0.8114], ["O", 0.2562, 0.7811, 0.4887], ["O", 0.5761, 0.6368, 0.892], ["Zr", 0.0555, 0.4944, 0.1528], ["O", 0.2269, 0.5528, 0.8932], ["Ti", 0.1281, 0.7765, 0.3064], ["Ti", 0.2598, 0.0806, 0.3948], ["O", 0.8322, 0.2747, 0.8755], ["Zr", 0.8002, 0.4946, 0.3566], ["O", 0.3783, 0.7372, 0.9638], ["O", 0.4355, 0.5011, 0.3766], ["O", 0.7296, 0.1882, 0.6686], ["O", 0.4802, 0.7369, 0.4458], ["O", 0.3019, 0.7083, 0.2713], ["O", 0.7239, 0.8809, 0.4203], ["O", 0.5805, 0.993, 0.6117], ["Ti", 0.3221, 0.8897, 0.9226], ["O", 0.6098, 0.3805, 0.7365], ["O", 0.2121, 0.5216, 0.5143], ["Zr", 0.2564, 0.2821, 0.2041], ["Ti", 0.3827, 0.8423, 0.3564], ["O", 0.8606, 0.915, 0.2081], ["O", 0.6015, 0.1658, 0.3597], ["O", 0.3239, 0.2309, 0.3668], ["Ti", 0.8253, 0.057, 0.7527], ["Ti", 0.9685, 0.2113, 0.9694], ["O", 0.9301, 0.0554, 0.8887], ["Zr", 0.9004, 0.7569, 0.1201], ["O", 0.2894, 0.1046, 0.1645], ["O", 0.4951, 0.1877, 0.7803], ["Ti", 0.0589, 0.9409, 0.8814], ["O", 0.3963, 0.4062, 0.8474], ["O", 0.6569, 0.4111, 0.247], ["O", 0.1017, 0.9748, 0.7276], ["O", 0.4447, 0.5154, 0.0352], ["Zr", 0.5298, 0.3284, 0.3688], ["Zr", 0.8501, 0.28, 0.5584], ["O", 0.088, 0.6897, 0.6688], ["O", 0.4365, 0.3453, 0.1902], ["O", 0.7822, 0.4859, 0.9578], ["O", 0.3515, 0.9324, 0.7644], ["O", 0.9264, 0.5385, 0.4749], ["Zr", 0.7734, 0.7552, 0.8153], ["O", 0.7522, 0.7658, 0.0114], ["O", 0.0784, 0.8481, 0.1624], ["O", 0.1905, 0.978, 0.9869], ["Zr", 0.745, 0.3744, 0.09], ["Ti", 0.6553, 0.5097, 0.6161], ["O", 0.6705, 0.5984, 0.4487], ["O", 0.6005, 0.2999, 0.9855], ["O", 0.2865, 0.294, 0.0142], ["O", 0.0122, 0.6271, 0.0341], ["O", 0.7037, 0.6423, 0.6828], ["Zr", 0.2012, 0.3684, 0.8658], ["O", 0.3387, 0.6932, 0.6966], ["Ti", 0.8771, 0.9278, 0.3669], ["Ti", 0.4409, 0.3218, 0.6907], ["O", 0.8298, 0.4243, 0.6787], ["Ti", 0.4459, 0.3576, 0.0152], ["O", 0.8737, 0.0862, 0.3969], ["Zr", 0.5311, 0.9969, 0.7783], ["O", 0.0551, 0.4651, 0.7765], ["O", 0.0416, 0.1229, 0.0946], ["O", 0.0263, 0.3751, 0.9881], ["Zr", 0.6395, 0.7353, 0.3341], ["O", 0.2623, 0.2945, 0.7035], ["O", 0.3991, 0.9926, 0.4442], ["Zr", 0.9518, 0.1965, 0.2649], ["O", 0.036, 0.3207, 0.578], ["O", 0.4692, 0.2927, 0.5405], ["O", 0.1057, 0.0997, 0.3092], ["O", 0.2378, 0.4785, 0.1766], ["O", 0.5286, 0.8929, 0.2904], ["O", 0.0146, 0.8446, 0.4066], ["O", 0.8477, 0.2278, 0.1119], ["Ti", 0.1578, 0.0141, 0.1593], ["O", 0.6919, 0.3836, 0.4896], ["O", 0.4659, 0.9457, 0.9755], ["Zr", 0.1134, 0.1739, 0.6626], ["O", 0.6136, 0.8463, 0.8325], ["O", 0.1789, 0.8017, 0.8519], ["O", 0.5441, 0.685, 0.1786], ["Zr", 0.4107, 0.5936, 0.8401], ["O", 0.6861, 0.0765, 0.8533], ["O", 0.4768, 0.5191, 0.6412], ["Zr", 0.5836, 0.0099, 0.4356], ["O", 0.7964, 0.6773, 0.2562]]}, "structure_after_r2scan": {"lattice_angstrom": [[11.196, -0.023, -0.066], [-0.023, 11.288, 0.09], [-0.066, 0.09, 10.907]], "sites_fractional": [["Zr", 0.0584, 0.5151, 0.5869], ["O", 0.9582, 0.8145, 0.9175], ["Zr", 0.3647, 0.6156, 0.5213], ["Zr", 0.5619, 0.7737, 0.0034], ["Ti", 0.8815, 0.4549, 0.8367], ["O", 0.8801, 0.4602, 0.1898], ["O", 0.2421, 0.9249, 0.2964], ["Zr", 0.3954, 0.5644, 0.2078], ["Zr", 0.2089, 0.8294, 0.6554], ["O", 0.2081, 0.071, 0.5487], ["Zr", 0.0736, 0.6535, 0.8587], ["O", 0.091, 0.2145, 0.8436], ["O", 0.8686, 0.3083, 0.3792], ["O", 0.9348, 0.1335, 0.6382], ["O", 0.8253, 0.9051, 0.7168], ["O", 0.0828, 0.3265, 0.2499], ["O", 0.0547, 0.6404, 0.2696], ["Ti", 0.661, 0.2448, 0.8187], ["O", 0.8961, 0.6201, 0.8096], ["O", 0.2541, 0.7802, 0.4823], ["O", 0.5728, 0.6406, 0.8895], ["Zr", 0.0569, 0.4933, 0.1619], ["O", 0.2266, 0.5533, 0.8903], ["Ti", 0.1315, 0.777, 0.3104], ["Ti", 0.2641, 0.0778, 0.3972], ["O", 0.8305, 0.2814, 0.881], ["Zr", 0.7944, 0.4932, 0.3536], ["O", 0.3783, 0.7368, 0.9636], ["O", 0.4375, 0.5043, 0.3763], ["O", 0.7312, 0.1939, 0.6696], ["O", 0.4816, 0.7404, 0.4446], ["O", 0.3051, 0.7103, 0.2658], ["O", 0.7243, 0.8769, 0.4225], ["O", 0.5834, 0.9985, 0.6106], ["Ti", 0.3217, 0.8876, 0.9233], ["O", 0.6034, 0.3774, 0.7371], ["O", 0.2136, 0.5238, 0.5115], ["Zr", 0.254, 0.2803, 0.206], ["Ti", 0.3877, 0.8433, 0.348], ["O", 0.8588, 0.903, 0.2052], ["O", 0.5993, 0.1677, 0.3598], ["O", 0.3228, 0.2274, 0.3707], ["Ti", 0.8256, 0.0584, 0.7503], ["Ti", 0.969, 0.2145, 0.9705], ["O", 0.9319, 0.0579, 0.8879], ["Zr", 0.9027, 0.7521, 0.1171], ["O", 0.2901, 0.1051, 0.1658], ["O", 0.4937, 0.1848, 0.7825], ["Ti", 0.0572, 0.9403, 0.882], ["O", 0.3937, 0.4067, 0.8462], ["O", 0.6562, 0.4103, 0.2428], ["O", 0.099, 0.9743, 0.7258], ["O", 0.4442, 0.5134, 0.034], ["Zr", 0.5306, 0.3289, 0.3698], ["Zr", 0.8501, 0.29, 0.5625], ["O", 0.0891, 0.6895, 0.6652], ["O", 0.4347, 0.3425, 0.1927], ["O", 0.7798, 0.4897, 0.9587], ["O", 0.3512, 0.931, 0.762], ["O", 0.9249, 0.5257, 0.4734], ["Zr", 0.7719, 0.7566, 0.8112], ["O", 0.7522, 0.7596, 0.0088], ["O", 0.0797, 0.8484, 0.1623], ["O", 0.191, 0.9786, 0.9854], ["Zr", 0.7473, 0.3709, 0.0881], ["Ti", 0.6515, 0.5112, 0.6175], ["O", 0.6692, 0.5976, 0.4503], ["O", 0.5998, 0.3, 0.9873], ["O", 0.287, 0.2945, 0.0149], ["O", 0.0127, 0.6201, 0.0339], ["O", 0.701, 0.6441, 0.6828], ["Zr", 0.1988, 0.3704, 0.8669], ["O", 0.3363, 0.6965, 0.6942], ["Ti", 0.8775, 0.9189, 0.3667], ["Ti", 0.437, 0.318, 0.6951], ["O", 0.8194, 0.4318, 0.6819], ["Ti", 0.4464, 0.3568, 0.0168], ["O", 0.8755, 0.0745, 0.3865], ["Zr", 0.53, 0.9977, 0.7797], ["O", 0.0508, 0.4686, 0.7783], ["O", 0.0447, 0.1258, 0.0971], ["O", 0.034, 0.3706, 0.9954], ["Zr", 0.6418, 0.7344, 0.3342], ["O", 0.2597, 0.2937, 0.7048], ["O", 0.405, 0.9889, 0.4391], ["Zr", 0.9545, 0.1948, 0.2689], ["O", 0.0357, 0.3254, 0.5834], ["O", 0.4666, 0.2984, 0.5414], ["O", 0.1106, 0.0992, 0.3134], ["O", 0.2384, 0.4756, 0.1779], ["O", 0.5326, 0.8924, 0.2826], ["O", 0.0172, 0.8418, 0.41], ["O", 0.8504, 0.2262, 0.1142], ["Ti", 0.1595, 0.0146, 0.16], ["O", 0.6883, 0.3867, 0.4896], ["O", 0.4661, 0.9431, 0.976], ["Zr", 0.1127, 0.174, 0.6618], ["O", 0.6158, 0.85, 0.8307], ["O", 0.1772, 0.8031, 0.8519], ["O", 0.5439, 0.6844, 0.1776], ["Zr", 0.4094, 0.593, 0.8383], ["O", 0.6874, 0.0777, 0.853], ["O", 0.4762, 0.5273, 0.6444], ["Zr", 0.5875, 0.0093, 0.4306], ["O", 0.7954, 0.6716, 0.257]]}, "run_times": ["r²SCAN and HSE06 on the channel in our DFT code, 2 runs (3 to 12 atoms): 8 to 30 s each on 16 vCPUs (AMD EPYC, Intel Xeon).", "melt, quench and vibrations of the glass with PET-MAD, 6 runs (105 atoms): 2,204 to 2,506 s each on 4 vCPUs (AMD EPYC).", "r²SCAN relaxation of the glass in our DFT code, 6 runs (105 atoms): 229 to 558 s each on 16 vCPUs (AMD EPYC).", "levels of the glass in our DFT code, once with HSE06 and twice with dielectric-dependent PBE0, 6 runs (105 atoms): 241 to 384 s each on 16 vCPUs (AMD EPYC).", "melt and quench of the film with PET-MAD, 16 runs (123 atoms): 2,010 to 2,421 s each on 4 vCPUs (AMD EPYC).", "relaxation of the sheet on the film with PET-MAD and D3, 16 runs (159 atoms): 351 to 677 s each on 4 vCPUs (AMD EPYC, Intel Xeon).", "r²SCAN+rVV10 relaxation of the stack in our DFT code, 16 runs (159 atoms): 66 to 162 s each on 16 vCPUs (AMD EPYC, Intel Xeon)."]}